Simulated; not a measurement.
{"property": "adsorption energy beyond DFT", "adsorbate": "O", "adsorbate_name": "oxygen atom", "adsorbate_formula": "O", "surface": "bare monoclinic ZrO₂(-111)", "series": ["Adsorption of single atoms on bare monoclinic ZrO₂(-111), changing the element", "Adsorption of OHx on bare monoclinic ZrO₂(-111), changing the number of H", "Adsorption of O on bare oxides, changing the oxide", "Adsorption of O on monoclinic ZrO₂(-111), changing how the surface is ended"], "definition": "The energy of the slab with one adsorbate, less those of the relaxed clean slab and the free adsorbate, so that a negative one means binding. It has no zero-point, thermal or spin–orbit term.", "slab": "The slab was cut from the bulk crystal, with 3 trilayers, of which the lowest is held. Its back is bare and relaxed. Its cell has 72 O and 36 Zr, and one adsorbate on one side, which is 0.75 per nm².", "structures": "A value beyond DFT is from single points on r²SCAN+rVV10's lattice and structures, and not at its own minimum. The structure with the adsorbate is the lowest found in which it stays whole, from poses that learned potentials proposed. It is bonded to 1 O and 2 Zr of the surface.", "methods": {"RPA": "Exact exchange and the RPA's correlation on PBEsol's orbitals, with PAW, cutoffs of 570 eV for the orbitals and 200 eV for the response, and the DFT code's own corrections for that cutoff and for the mesh. It takes the whole slab, without spin, in a cell 20 Å high, with the Γ point, and the free adsorbate in a box, spin-polarised, with 2 unpaired electrons. rSE adds renormalised single excitations.", "the functionals": "Plane-wave PAW DFT, with a dipole correction and Gaussian smearing of 0.01 eV, extrapolated to none. r²SCAN+rVV10 relaxed the slabs at a cutoff of 570 eV with the Γ point. rev-vdW-DF2, RPBE-D3, HSE06-D3 and ωB97M-V are self-consistent single points on those structures, at 510 eV (570 for ωB97M-V). D3 is the dftd3 library's, with zero damping for RPBE and Becke–Johnson damping for HSE06. The free adsorbate is in a box, at Γ. The DFT code's cutoffs are the middle of a smooth edge, and its single points have its search for lower electronic states. The slab's runs have no spin, and that with the adsorbate was tested for a magnetic state."}, "known_errors": {"beyond DFT": "This sort of face and adsorbate is unchecked against measurements. Against 13 measured energies of small molecules on bare TiO₂, RPA+rSE erred by 0.23 eV (29%) on average, nearly all by binding too strongly, which missed our marks; RPA erred by 0.06 eV (8%) on average, which met our marks; r²SCAN+rVV10 erred by 0.14 eV (18%) in the same cases. rSE can overshoot in bonds to a metal with an empty d shell. In tests of convergence alone, a finer mesh or a higher response cutoff moved the RPA by 0.01 eV (1%) on average.", "the functionals": "Against 25 measured energies of small molecules on bare MgO, TiO₂ and ZnO, r²SCAN+rVV10 passed our check. It missed them by 0.12 eV on average (20% of their mean), always binding too strongly, and changes between like cases by 0.08 eV (23%). The other methods' errors in the energies were 9% in rev-vdW-DF2, 17% in RPBE-D3, 24% in HSE06-D3 and 19% in ωB97M-V. None of those adsorbates was a radical or a reactive fragment, so this case counts as unchecked. In 76 adsorptions of molecules on silicon and, less often, its oxide and nitride, mostly weak ones, the mean differences from our values corrected to CCSD(T) were 8% (0.05 eV) for r²SCAN+rVV10, 10% for rev-vdW-DF2, 12% for ωB97M-V, 15% for RPBE-D3 and 17% for HSE06-D3. In 70 random cases, two searches that were at least as thorough as this one differed by over 0.05 eV in five (by up to 1.2 eV, or about 50%), and in a sixth only one of them found a minimum with the molecule whole. So a lower structure is missed in a few per cent or more. In 25 cases, 1.3 to 2 times the area moved the energy by 0.02 eV on average (1%), and 0.19 at most. In 27 cases on nine crystalline faces, a slab half as thick again moved it by 0.01 eV on average (1%) and 0.08 at most, but on rutile TiO₂(110) the thickness moved it by up to 0.3 eV (12%)."}, "adsorption_energy_eV": {"RPA+rSE": -2.67, "RPA": -2.38, "r²SCAN+rVV10": -2.77, "rev-vdW-DF2": -3.03, "RPBE-D3": -2.57, "HSE06-D3": -2.59, "ωB97M-V": -2.64}, "agreement": "All the methods agree on the sign.", "parts_of_RPA+rSE_eV": {"without_correlation": 0.54, "RPA_correlation": -2.92, "single_excitations": -0.29}, "structure": {"about": "In Å, from the slab's nearest atom, with z along the outward normal.", "cell_ang": [[11.97, 0.0, 0.0], [-4.981, 11.115, 0.0], [0.0, 0.0, 26.0]], "adsorbate": ["O -0.66 0.97 0.90"], "nearest_atoms_of_the_slab": ["O 0.00 0.00 0.00", "Zr -2.07 0.52 -0.75", "Zr 1.02 2.03 -0.22", "O -0.82 2.05 -1.55", "O -0.11 3.92 0.16", "O -3.22 2.29 -0.59", "O 2.57 1.12 0.64", "O -1.59 -1.53 -1.28", "Zr 0.48 -2.15 -0.56", "O -3.98 -0.04 -0.31", "Zr -1.97 3.95 -0.83", "O 1.96 1.19 -1.85"]}, "run_times": ["the RPA on PBEsol's orbitals, in the DFT code, 2 runs (108 to 109 atoms): 47 to 49 s each on one H200.", "the RPA on PBEsol's orbitals, in the DFT code (1 atoms): 11 s on one H100."]}